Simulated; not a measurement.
{"pair": "Ru–Cd", "atomic_numbers": [44, 48], "series": ["Short-range repulsion between Ru and another atom", "Short-range repulsion between Cd and another atom"], "about": "The energy of two neutral atoms as they're pushed together, over that of the separate atoms in the same method. It sets how an ion scatters and slows in plasma etching, sputtering and implantation. Each value is that of the lowest electronic state found with the nuclei at rest. A real collision can be too fast to stay in that state, and can eject electrons, and in a solid the neighbours change the last few eV.", "method": "All-electron calculations in PySCF, spin-unrestricted, with scalar relativity (spin-free X2C), Gaussian nuclei, density fitting and no spin–orbit coupling. The basis is Dyall's uncontracted all-electron triple-zeta one, to which we added even-tempered diffuse functions, and d and f functions in its gaps. It has no counterpoise correction. Of the functionals, r²SCAN is the main one, and only ωB97M-V has a term for dispersion.", "search": "At each distance r²SCAN searched the spins and the numbers of filled σ, π, δ and φ orbitals, in the like double-zeta basis, with real orbitals and the symmetry C2v. It moved one electron at a time, tried the neighbouring distances' configurations and orbitals, and tried opposite spins on the two atoms. The other methods ranked up to twelve of its configurations within 2 eV of its lowest, in that basis. Its own lowest few and each of theirs were then run in the triple-zeta basis, where each method gives its lowest. They all start from r²SCAN's orbitals, so they can miss a state that it puts higher or lacks, as where Hartree–Fock would part the two spins further, or slide into another of the same symmetry. No solution's stability was tested, so one may be a saddle point, and too high. For each free atom, up to eight within 2 eV were run in every method. A d-block atom was also run from every high-spin filling of its s and d orbitals, and of their hybrids. Under about 100 eV, Hartree–Fock then made a like search of its own for the pair, and gives the lower of its two results. MP2 and CCSD(T) weren't run on that search's states.", "correlated_methods": "CCSD(T) is unrestricted MP2 in the triple-zeta basis, plus the difference between CCSD(T) and MP2 in the double-zeta one, without its highest empty orbitals. For the pair it's the lowest over the configurations that are lowest in r²SCAN, ωB97M-V or MP2. A run with an amplitude over 0.6 has broken down, and isn't counted, for the pair or for an atom. CCSD(T) also needs the same Hartree–Fock determinant in both bases. So under 100 eV it isn't given where a jump in the difference between their MP2 correlation energies suggests otherwise, as at about 0.2% of points. MP2 and CCSD(T) correlate the outer 36 of the 92 electrons, and are given only at distances where a gap still lies between those and the rest. In MP2 tests of four heavy pairs that freeze shallow shells, that raised the repulsion by up to 4% at 20 to 110 eV, and by up to 16% at a few eV.", "formulas": "ZBL, Kr–C and Molière aren't calculations of this pair. They're the general screened Coulomb formulas that simulators of sputtering and implantation use, with the last two on Firsov's screening length, as in SDTrimSP's manual (Mutzke et al., report IPP 2019-02).", "numerical_checks": "A sample of 89 pairs was searched again, about twice as widely. Atoms with open d shells are the hardest to search, and there is one such atom in 39 of those pairs, and two in 14. Of the sample's 1845 distances, the second search was over 0.05 eV lower at 5 (at worst by 0.08 eV, for Mg–La at 2.2 Å, or 4% of its energy of 2.11 eV), and the first at 4 (at worst by 0.12 eV, for Br–Zr at 2 Å, or 7.1% of its energy of -1.67 eV). At 24 test geometries of 12 pairs, a much finer grid, exact integrals on the same density, and dropping fewer nearly dependent functions each moved r²SCAN's repulsion by at most 0.004 eV, and at most 0.7%.", "lab_check": "This sort of pair hasn't been checked against measurements, which we have only for pairs of noble gases. Pairs of noble gases missed our check against 26 curves of 14 pairs, which were fitted to the scattering of fast beams between 1954 and 1974, and mostly come from one review (Leonas, Sov. Phys. Usp. 15, 266 (1973)). At the middles of those curves, from 0.4 to 78 eV, r²SCAN's closest approach is off by a mean 5.4% (the mark was 5%, the signed mean is +3.7% and the worst 13%), CCSD(T)'s by 5.4% and the ZBL formula's by 9.7%. In its changes between pairs, of a mean 0.61 Å, r²SCAN is off by 21% (the mark was a third), with the right sign in 219 of the 222 over 0.1 Å.", "free_atoms_in_r²SCAN": {"Ru": {"spin": 4, "highest_filled_level_eV": -4.29}, "Cd": {"spin": 0, "highest_filled_level_eV": -5.84}}, "energies_eV": [{"distance_Å": 0.35, "r²SCAN": 8357.1, "LDA": 8332.8, "PBE0": 8351.8, "ωB97M-V": 8356.7, "Hartree–Fock": 8372.5, "ZBL": 8369.1, "Kr–C": 7853.4, "Molière": 8794.0}, {"distance_Å": 0.4, "r²SCAN": 5727.0, "LDA": 5707.4, "PBE0": 5722.8, "ωB97M-V": 5726.6, "Hartree–Fock": 5738.5, "MP2": 5733.7, "CCSD(T)": 5734.7, "ZBL": 5787.0, "Kr–C": 5402.9, "Molière": 6324.3}, {"distance_Å": 0.45, "r²SCAN": 4094.8, "LDA": 4078.5, "PBE0": 4091.8, "ωB97M-V": 4094.8, "Hartree–Fock": 4106.0, "MP2": 4100.6, "CCSD(T)": 4101.3, "ZBL": 4114.0, "Kr–C": 3815.5, "Molière": 4647.4}, {"distance_Å": 0.5, "r²SCAN": 3029.6, "LDA": 3016.9, "PBE0": 3028.0, "ωB97M-V": 3030.5, "Hartree–Fock": 3039.5, "MP2": 3034.1, "CCSD(T)": 3035.0, "ZBL": 2991.1, "Kr–C": 2753.5, "Molière": 3469.7}, {"distance_Å": 0.6, "r²SCAN": 1733.1, "LDA": 1722.5, "PBE0": 1731.6, "ωB97M-V": 1733.5, "Hartree–Fock": 1742.9, "MP2": 1735.3, "CCSD(T)": 1736.9, "ZBL": 1666.3, "Kr–C": 1510.5, "Molière": 2000.1}, {"distance_Å": 0.7, "r²SCAN": 999.9, "LDA": 991.7, "PBE0": 998.6, "ωB97M-V": 1000.2, "Hartree–Fock": 1006.8, "MP2": 1000.8, "CCSD(T)": 1002.3, "ZBL": 978.4, "Kr–C": 873.7, "Molière": 1189.3}, {"distance_Å": 0.8, "r²SCAN": 581.5, "LDA": 575.6, "PBE0": 580.7, "ωB97M-V": 581.7, "Hartree–Fock": 585.9, "MP2": 581.7, "CCSD(T)": 582.9, "ZBL": 597.3, "Kr–C": 525.3, "Molière": 722.7}, {"distance_Å": 0.9, "r²SCAN": 352.4, "LDA": 348.1, "PBE0": 351.9, "ωB97M-V": 352.6, "Hartree–Fock": 355.8, "MP2": 352.2, "CCSD(T)": 353.2, "ZBL": 376.1, "Kr–C": 324.9, "Molière": 446.2}, {"distance_Å": 1.0, "r²SCAN": 222.9, "LDA": 219.3, "PBE0": 222.6, "ωB97M-V": 223.1, "Hartree–Fock": 226.2, "MP2": 222.3, "CCSD(T)": 223.4, "ZBL": 243.0, "Kr–C": 205.2, "Molière": 279.0}, {"distance_Å": 1.1, "r²SCAN": 145.2, "LDA": 141.8, "PBE0": 145.1, "ωB97M-V": 145.4, "Hartree–Fock": 149.2, "MP2": 144.6, "CCSD(T)": 145.7, "ZBL": 160.5, "Kr–C": 131.7, "Molière": 176.2}, {"distance_Å": 1.2, "r²SCAN": 95.58, "LDA": 92.25, "PBE0": 95.62, "ωB97M-V": 95.82, "Hartree–Fock": 100.1, "MP2": 95.22, "CCSD(T)": 96.28, "ZBL": 108.2, "Kr–C": 85.51, "Molière": 112.2}, {"distance_Å": 1.3, "r²SCAN": 62.92, "LDA": 59.82, "PBE0": 63.05, "ωB97M-V": 63.13, "Hartree–Fock": 67.98, "MP2": 61.34, "CCSD(T)": 63.22, "ZBL": 74.21, "Kr–C": 56.07, "Molière": 71.99}, {"distance_Å": 1.4, "r²SCAN": 41.54, "LDA": 38.71, "PBE0": 41.73, "ωB97M-V": 41.72, "Hartree–Fock": 46.74, "MP2": 40.13, "CCSD(T)": 41.76, "ZBL": 51.76, "Kr–C": 37.04, "Molière": 46.44}, {"distance_Å": 1.5, "r²SCAN": 27.59, "LDA": 25.01, "PBE0": 27.81, "ωB97M-V": 27.7, "Hartree–Fock": 32.47, "MP2": 26.39, "CCSD(T)": 27.73, "ZBL": 36.65, "Kr–C": 24.62, "Molière": 30.12}, {"distance_Å": 1.6, "r²SCAN": 18.27, "LDA": 16.1, "PBE0": 18.7, "ωB97M-V": 18.51, "Hartree–Fock": 22.5, "MP2": 17.46, "CCSD(T)": 18.53, "ZBL": 26.31, "Kr–C": 16.45, "Molière": 19.62}, {"distance_Å": 1.8, "r²SCAN": 7.275, "LDA": 5.839, "PBE0": 7.673, "ωB97M-V": 7.64, "Hartree–Fock": 10.65, "MP2": 6.808, "CCSD(T)": 7.626, "ZBL": 14.05, "Kr–C": 7.436, "Molière": 8.417}, {"distance_Å": 2.0, "r²SCAN": 2.51, "LDA": 1.323, "PBE0": 2.835, "ωB97M-V": 2.708, "Hartree–Fock": 4.841, "MP2": 2.113, "CCSD(T)": 2.782, "ZBL": 7.803, "Kr–C": 3.406, "Molière": 3.657}, {"distance_Å": 2.2, "r²SCAN": 0.578, "LDA": -0.42, "PBE0": 0.851, "ωB97M-V": 0.652, "Hartree–Fock": 2.156, "MP2": 0.257, "CCSD(T)": 0.813, "ZBL": 4.467, "Kr–C": 1.576, "Molière": 1.605}, {"distance_Å": 2.4, "r²SCAN": -0.336, "LDA": -0.905, "PBE0": -0.065, "ωB97M-V": -0.081, "Hartree–Fock": 0.946, "MP2": -0.297, "CCSD(T)": -0.097, "ZBL": 2.617, "Kr–C": 0.736, "Molière": 0.71}, {"distance_Å": 2.6, "r²SCAN": -0.596, "LDA": -1.004, "PBE0": -0.382, "ωB97M-V": -0.348, "Hartree–Fock": 0.365, "MP2": -0.473, "CCSD(T)": -0.395, "ZBL": 1.56, "Kr–C": 0.346, "Molière": 0.316}], "closest_approach": {"about": "The turning point of a head-on collision with that energy in the centre-of-mass frame, by interpolating each method's energies.", "values": [{"energy_eV": 1, "distance_Å": {"r²SCAN": 2.141, "LDA": 2.025, "PBE0": 2.178, "ωB97M-V": 2.148, "Hartree–Fock": 2.387, "MP2": 2.092, "CCSD(T)": 2.173, "ZBL": 2.776, "Kr–C": 2.319, "Molière": 2.316}, "formulas'_errors_in_%_of_r²SCAN's_distance": {"ZBL": 29.7, "Kr–C": 8.3, "Molière": 8.2}, "of_the_methods_but_Hartree–Fock": {"spread_in_%_of_r²SCAN's_distance": 7.1, "against_ZBL": "all stop the atoms closer together"}}, {"energy_eV": 3, "distance_Å": {"r²SCAN": 1.969, "LDA": 1.903, "PBE0": 1.989, "ωB97M-V": 1.982, "Hartree–Fock": 2.119, "MP2": 1.946, "CCSD(T)": 1.986, "ZBL": 2.348, "Kr–C": 2.033, "Molière": 2.048}, "formulas'_errors_in_%_of_r²SCAN's_distance": {"ZBL": 19.3, "Kr–C": 3.3, "Molière": 4.0}, "of_the_methods_but_Hartree–Fock": {"spread_in_%_of_r²SCAN's_distance": 4.4, "against_ZBL": "all stop the atoms closer together"}}, {"energy_eV": 10, "distance_Å": {"r²SCAN": 1.733, "LDA": 1.699, "PBE0": 1.742, "ωB97M-V": 1.742, "Hartree–Fock": 1.817, "MP2": 1.722, "CCSD(T)": 1.741, "ZBL": 1.914, "Kr–C": 1.725, "Molière": 1.759}, "formulas'_errors_in_%_of_r²SCAN's_distance": {"ZBL": 10.4, "Kr–C": -0.5, "Molière": 1.5}, "of_the_methods_but_Hartree–Fock": {"spread_in_%_of_r²SCAN's_distance": 2.5, "against_ZBL": "all stop the atoms closer together"}}, {"energy_eV": 30, "distance_Å": {"r²SCAN": 1.48, "LDA": 1.458, "PBE0": 1.481, "ωB97M-V": 1.48, "Hartree–Fock": 1.522, "MP2": 1.469, "CCSD(T)": 1.481, "ZBL": 1.56, "Kr–C": 1.451, "Molière": 1.501}, "formulas'_errors_in_%_of_r²SCAN's_distance": {"ZBL": 5.4, "Kr–C": -1.9, "Molière": 1.4}, "of_the_methods_but_Hartree–Fock": {"spread_in_%_of_r²SCAN's_distance": 1.5, "against_ZBL": "all stop the atoms closer together"}}, {"energy_eV": 100, "distance_Å": {"r²SCAN": 1.189, "LDA": 1.181, "PBE0": 1.189, "ωB97M-V": 1.19, "Hartree–Fock": 1.2, "MP2": 1.188, "CCSD(T)": 1.191, "ZBL": 1.22, "Kr–C": 1.163, "Molière": 1.226}, "formulas'_errors_in_%_of_r²SCAN's_distance": {"ZBL": 2.6, "Kr–C": -2.2, "Molière": 3.1}, "of_the_methods_but_Hartree–Fock": {"spread_in_%_of_r²SCAN's_distance": 0.8, "against_ZBL": "all stop the atoms closer together"}}, {"energy_eV": 300, "distance_Å": {"r²SCAN": 0.934, "LDA": 0.931, "PBE0": 0.934, "ωB97M-V": 0.934, "Hartree–Fock": 0.937, "MP2": 0.934, "CCSD(T)": 0.935, "ZBL": 0.951, "Kr–C": 0.917, "Molière": 0.984}, "formulas'_errors_in_%_of_r²SCAN's_distance": {"ZBL": 1.8, "Kr–C": -1.8, "Molière": 5.4}, "of_the_methods_but_Hartree–Fock": {"spread_in_%_of_r²SCAN's_distance": 0.4, "against_ZBL": "all stop the atoms closer together"}}, {"energy_eV": 1000, "distance_Å": {"r²SCAN": 0.7, "LDA": 0.698, "PBE0": 0.7, "ωB97M-V": 0.7, "Hartree–Fock": 0.701, "MP2": 0.7, "CCSD(T)": 0.7, "ZBL": 0.696, "Kr–C": 0.675, "Molière": 0.734}, "formulas'_errors_in_%_of_r²SCAN's_distance": {"ZBL": -0.6, "Kr–C": -3.6, "Molière": 4.9}, "of_the_methods_but_Hartree–Fock": {"spread_in_%_of_r²SCAN's_distance": 0.3, "against_ZBL": "all stop the atoms farther apart"}}, {"energy_eV": 3000, "distance_Å": {"r²SCAN": 0.502, "LDA": 0.501, "PBE0": 0.502, "ωB97M-V": 0.502, "Hartree–Fock": 0.502, "MP2": 0.502, "CCSD(T)": 0.502, "ZBL": 0.4995, "Kr–C": 0.4866, "Molière": 0.526}, "formulas'_errors_in_%_of_r²SCAN's_distance": {"ZBL": -0.4, "Kr–C": -3.0, "Molière": 4.8}, "of_the_methods_but_Hartree–Fock": {"spread_in_%_of_r²SCAN's_distance": 0.2, "against_ZBL": "all stop the atoms farther apart"}}]}, "momentum_transfer_cross_section": {"about": "The classical scattering integral of 1 − cos θ over the impact area, at that energy in the centre-of-mass frame, by our own quadrature. A calculated curve counts only where it's positive, so the pair's attraction is left out. The nuclear stopping is the energy that the moving atom loses to one at rest, integrated over the impact area, and so is that area times half its loss in a head-on collision. It's for the elements' mean masses, and leaves out electronic stopping.", "values": [{"energy_eV": 100, "area_Å²": {"r²SCAN": 5.11, "LDA": 5.03, "PBE0": 5.11, "ωB97M-V": 5.11, "Hartree–Fock": 5.25, "MP2": 5.07, "CCSD(T)": 5.11, "ZBL": 5.41, "Kr–C": 4.86, "Molière": 5.33}, "formulas'_errors_in_%_of_r²SCAN's_area": {"ZBL": 6.0, "Kr–C": -4.8, "Molière": 4.3}, "nuclear_stopping": {"Ru on Cd": {"energy_in_the_laboratory_eV": 190, "eV_Å²": {"r²SCAN": 484.0, "ZBL": 513.0}}, "Cd on Ru": {"energy_in_the_laboratory_eV": 211, "eV_Å²": {"r²SCAN": 538.0, "ZBL": 570.0}}}}, {"energy_eV": 300, "area_Å²": {"r²SCAN": 3.24, "LDA": 3.22, "PBE0": 3.24, "ωB97M-V": 3.24, "Hartree–Fock": 3.26, "MP2": 3.24, "CCSD(T)": 3.24, "ZBL": 3.36, "Kr–C": 3.11, "Molière": 3.53}, "formulas'_errors_in_%_of_r²SCAN's_area": {"ZBL": 3.6, "Kr–C": -4.1, "Molière": 8.9}, "nuclear_stopping": {"Ru on Cd": {"energy_in_the_laboratory_eV": 570, "eV_Å²": {"r²SCAN": 921.0, "ZBL": 954.0}}, "Cd on Ru": {"energy_in_the_laboratory_eV": 634, "eV_Å²": {"r²SCAN": 1020.0, "ZBL": 1060.0}}}}, {"energy_eV": 1000, "area_Å²": {"r²SCAN": 1.84, "LDA": 1.84, "PBE0": 1.84, "ωB97M-V": 1.84, "Hartree–Fock": 1.85, "MP2": 1.85, "CCSD(T)": 1.85, "ZBL": 1.86, "Kr–C": 1.74, "Molière": 2.05}, "formulas'_errors_in_%_of_r²SCAN's_area": {"ZBL": 0.7, "Kr–C": -5.4, "Molière": 11.3}, "nuclear_stopping": {"Ru on Cd": {"energy_in_the_laboratory_eV": 1899, "eV_Å²": {"r²SCAN": 1750.0, "ZBL": 1760.0}}, "Cd on Ru": {"energy_in_the_laboratory_eV": 2112, "eV_Å²": {"r²SCAN": 1940.0, "ZBL": 1960.0}}}}, {"energy_eV": 3000, "area_Å²": {"r²SCAN": 1.02, "LDA": 1.01, "PBE0": 1.02, "ωB97M-V": 1.02, "Hartree–Fock": 1.02, "MP2": 1.02, "CCSD(T)": 1.02, "ZBL": 0.997, "Kr–C": 0.943, "Molière": 1.12}, "formulas'_errors_in_%_of_r²SCAN's_area": {"ZBL": -2.0, "Kr–C": -7.2, "Molière": 9.8}, "nuclear_stopping": {"Ru on Cd": {"energy_in_the_laboratory_eV": 5697, "eV_Å²": {"r²SCAN": 2890.0, "ZBL": 2830.0}}, "Cd on Ru": {"energy_in_the_laboratory_eV": 6337, "eV_Å²": {"r²SCAN": 3210.0, "ZBL": 3150.0}}}}]}, "electronic_states": {"about": "In r²SCAN. The screening is the energy as a share of the bare nuclei's repulsion. The spin is the excess of electrons with one spin over those with the other, or 2S. Where S² is well over S(S + 1), the determinant mixes several spin states, and its spin needn't be the true ground state's. Other methods' spins are given where their lowest configuration's differs. A dipole is positive if the second atom's end is. The next configuration's energy is over the lowest's, and is given only where one that was run lies within 1 eV. It has to differ in its numbers of σ, π, δ or φ electrons, or of doubly filled orbitals.", "values": [{"distance_Å": 0.35, "screening": 0.0962, "electrons": "36 σ, 38 π, 14 δ, 4 φ", "spin": 4, "S²": 6.03, "highest_filled_level_eV": -4.78, "dipole_D": 1.32, "next_configuration_eV": 0.38, "starts_tried": 18}, {"distance_Å": 0.4, "screening": 0.0753, "electrons": "36 σ, 38 π, 14 δ, 4 φ", "spin": 4, "S²": 6.03, "highest_filled_level_eV": -5.02, "dipole_D": -1.66, "starts_tried": 22}, {"distance_Å": 0.45, "screening": 0.0606, "electrons": "36 σ, 38 π, 14 δ, 4 φ", "spin": 4, "S²": 6.04, "highest_filled_level_eV": -4.94, "dipole_D": -2.31, "spin_in_other_methods": {"Hartree–Fock": 6}, "next_configuration_eV": 0.47, "starts_tried": 29}, {"distance_Å": 0.5, "screening": 0.0498, "electrons": "36 σ, 38 π, 17 δ, 1 φ", "spin": 4, "S²": 6.05, "highest_filled_level_eV": -5.25, "dipole_D": -2.66, "spin_in_other_methods": {"Hartree–Fock": 6}, "next_configuration_eV": 0.18, "starts_tried": 26}, {"distance_Å": 0.6, "screening": 0.0342, "electrons": "36 σ, 40 π, 16 δ", "spin": 0, "S²": 0.0, "highest_filled_level_eV": -5.26, "dipole_D": -3.65, "starts_tried": 12}, {"distance_Å": 0.7, "screening": 0.023, "electrons": "36 σ, 40 π, 16 δ", "spin": 0, "S²": 0.0, "highest_filled_level_eV": -4.76, "dipole_D": -3.82, "spin_in_other_methods": {"Hartree–Fock": 2}, "next_configuration_eV": 0.39, "starts_tried": 18}, {"distance_Å": 0.8, "screening": 0.0153, "electrons": "37 σ, 39 π, 16 δ", "spin": 2, "S²": 2.01, "highest_filled_level_eV": -5.04, "dipole_D": -1.21, "spin_in_other_methods": {"LDA": 0, "ωB97M-V": 0, "MP2": 0}, "next_configuration_eV": 0.02, "starts_tried": 13}, {"distance_Å": 0.9, "screening": 0.0104, "electrons": "37 σ, 39 π, 16 δ", "spin": 2, "S²": 2.01, "highest_filled_level_eV": -5.05, "dipole_D": -1.6, "next_configuration_eV": 0.37, "starts_tried": 17}, {"distance_Å": 1.0, "screening": 0.00733, "electrons": "37 σ, 39 π, 16 δ", "spin": 2, "S²": 2.01, "highest_filled_level_eV": -4.91, "dipole_D": -2.23, "next_configuration_eV": 0.59, "starts_tried": 18}, {"distance_Å": 1.1, "screening": 0.00525, "electrons": "37 σ, 39 π, 16 δ", "spin": 2, "S²": 2.06, "highest_filled_level_eV": -4.8, "dipole_D": -2.3, "spin_in_other_methods": {"Hartree–Fock": 4}, "next_configuration_eV": 0.33, "starts_tried": 17}, {"distance_Å": 1.2, "screening": 0.00377, "electrons": "36 σ, 40 π, 16 δ", "spin": 0, "S²": 0.44, "highest_filled_level_eV": -4.21, "dipole_D": -4.44, "spin_in_other_methods": {"Hartree–Fock": 2, "MP2": 2, "CCSD(T)": 2}, "next_configuration_eV": 0.04, "starts_tried": 19}, {"distance_Å": 1.3, "screening": 0.00269, "electrons": "36 σ, 40 π, 16 δ", "spin": 0, "S²": 0.0, "highest_filled_level_eV": -4.06, "dipole_D": -3.88, "next_configuration_eV": 0.37, "starts_tried": 15}, {"distance_Å": 1.4, "screening": 0.00191, "electrons": "36 σ, 40 π, 16 δ", "spin": 0, "S²": 0.0, "highest_filled_level_eV": -4.2, "dipole_D": -3.0, "next_configuration_eV": 0.61, "starts_tried": 15}, {"distance_Å": 1.5, "screening": 0.00136, "electrons": "36 σ, 40 π, 16 δ", "spin": 0, "S²": 0.0, "highest_filled_level_eV": -4.35, "dipole_D": -2.34, "next_configuration_eV": 0.59, "starts_tried": 16}, {"distance_Å": 1.6, "screening": 0.000961, "electrons": "37 σ, 40 π, 15 δ", "spin": 2, "S²": 2.03, "highest_filled_level_eV": -4.4, "dipole_D": -1.51, "spin_in_other_methods": {"LDA": 0, "PBE0": 0, "ωB97M-V": 0, "MP2": 0, "CCSD(T)": 0}, "next_configuration_eV": 0.21, "starts_tried": 21}, {"distance_Å": 1.8, "screening": 0.000431, "electrons": "37 σ, 40 π, 15 δ", "spin": 2, "S²": 2.03, "highest_filled_level_eV": -3.92, "dipole_D": -1.03, "spin_in_other_methods": {"Hartree–Fock": 4}, "next_configuration_eV": 0.71, "starts_tried": 16}, {"distance_Å": 2.0, "screening": 0.000165, "electrons": "37 σ, 40 π, 15 δ", "spin": 2, "S²": 2.03, "highest_filled_level_eV": -3.5, "dipole_D": -0.63, "spin_in_other_methods": {"Hartree–Fock": 4}, "next_configuration_eV": 0.4, "starts_tried": 21}, {"distance_Å": 2.2, "screening": 4.18e-05, "electrons": "38 σ, 40 π, 14 δ", "spin": 4, "S²": 6.04, "highest_filled_level_eV": -4.1, "dipole_D": -0.15, "spin_in_other_methods": {"LDA": 2, "PBE0": 2, "ωB97M-V": 2, "MP2": 2, "CCSD(T)": 2}, "next_configuration_eV": 0.02, "starts_tried": 23}, {"distance_Å": 2.4, "screening": -2.65e-05, "electrons": "38 σ, 40 π, 14 δ", "spin": 4, "S²": 6.05, "highest_filled_level_eV": -4.21, "dipole_D": 0.0, "spin_in_other_methods": {"LDA": 2, "ωB97M-V": 2, "MP2": 2}, "next_configuration_eV": 0.13, "starts_tried": 24}, {"distance_Å": 2.6, "screening": -5.09e-05, "electrons": "38 σ, 40 π, 14 δ", "spin": 4, "S²": 6.05, "highest_filled_level_eV": -4.3, "dipole_D": 0.15, "next_configuration_eV": 0.05, "starts_tried": 23}]}, "convergence_with_the_basis": [{"distance_Å": 0.5, "r²SCAN_eV": {"double_zeta": 3054.6, "triple_zeta": 3029.6, "quadruple_zeta": 3016.9}, "triple_over_quadruple_in_%": 0.4}, {"distance_Å": 0.9, "r²SCAN_eV": {"double_zeta": 357.8, "triple_zeta": 352.4, "quadruple_zeta": 350.5}, "triple_over_quadruple_in_%": 0.6}, {"distance_Å": 1.5, "r²SCAN_eV": {"double_zeta": 28.18, "triple_zeta": 27.59, "quadruple_zeta": 27.51}, "triple_over_quadruple_in_%": 0.3}, {"distance_Å": 2.0, "r²SCAN_eV": {"double_zeta": 2.573, "triple_zeta": 2.51, "quadruple_zeta": 2.506}, "triple_over_quadruple_in_%": 0.2}], "against_VASP": {"about": "How close VASP's PAW files can come. These are other runs than those above: r²SCAN without spin and with Fermi smearing of 0.3 eV, for the pair and its atoms, so that both codes treat spin and occupations alike. The values are free energies. VASP had its PBE-made files, a cubic box of 11 Å and the stated cutoff. Its error is against PySCF with all electrons, and includes those of its frozen cores, its overlapping spheres, its cutoff and its box, and that of PySCF's basis. The box's reached 3.5% in tests with Cs, at 3 eV. VASP's error is given as a percentage only where the all-electron repulsion is over 3 eV. A null is a run that didn't converge or finish, as VASP's may not where its spheres overlap far.", "values": [{"distance_Å": 1.0, "all_electrons_eV": 221.3, "VASP_eV": {"Ru and Cd at 400 eV": 105.8, "Ru_pv and Cd at 400 eV": 196.6, "Ru_sv_GW and Cd_sv_GW at 900 eV": 263.5}, "error_in_%": {"Ru and Cd at 400 eV": -52.2, "Ru_pv and Cd at 400 eV": -11.1, "Ru_sv_GW and Cd_sv_GW at 900 eV": 19.1}}, {"distance_Å": 1.1, "all_electrons_eV": 143.4, "VASP_eV": {"Ru and Cd at 400 eV": 69.36, "Ru_pv and Cd at 400 eV": 127.3, "Ru_sv_GW and Cd_sv_GW at 900 eV": 160.9}, "error_in_%": {"Ru and Cd at 400 eV": -51.7, "Ru_pv and Cd at 400 eV": -11.2, "Ru_sv_GW and Cd_sv_GW at 900 eV": 12.1}}, {"distance_Å": 1.2, "all_electrons_eV": 93.73, "VASP_eV": {"Ru and Cd at 400 eV": 47.3, "Ru_pv and Cd at 400 eV": 84.16, "Ru_sv_GW and Cd_sv_GW at 900 eV": 100.9}, "error_in_%": {"Ru and Cd at 400 eV": -49.5, "Ru_pv and Cd at 400 eV": -10.2, "Ru_sv_GW and Cd_sv_GW at 900 eV": 7.6}}, {"distance_Å": 1.3, "all_electrons_eV": 61.23, "VASP_eV": {"Ru and Cd at 400 eV": 33.82, "Ru_pv and Cd at 400 eV": 56.69, "Ru_sv_GW and Cd_sv_GW at 900 eV": 64.31}, "error_in_%": {"Ru and Cd at 400 eV": -44.8, "Ru_pv and Cd at 400 eV": -7.4, "Ru_sv_GW and Cd_sv_GW at 900 eV": 5.0}}, {"distance_Å": 1.4, "all_electrons_eV": 39.94, "VASP_eV": {"Ru and Cd at 400 eV": 24.98, "Ru_pv and Cd at 400 eV": 38.52, "Ru_sv_GW and Cd_sv_GW at 900 eV": 41.21}, "error_in_%": {"Ru and Cd at 400 eV": -37.4, "Ru_pv and Cd at 400 eV": -3.6, "Ru_sv_GW and Cd_sv_GW at 900 eV": 3.2}}, {"distance_Å": 1.5, "all_electrons_eV": 25.99, "VASP_eV": {"Ru and Cd at 400 eV": 18.51, "Ru_pv and Cd at 400 eV": 26.07, "Ru_sv_GW and Cd_sv_GW at 900 eV": 26.47}, "error_in_%": {"Ru and Cd at 400 eV": -28.8, "Ru_pv and Cd at 400 eV": 0.3, "Ru_sv_GW and Cd_sv_GW at 900 eV": 1.8}}, {"distance_Å": 1.6, "all_electrons_eV": 16.75, "VASP_eV": {"Ru and Cd at 400 eV": 13.32, "Ru_pv and Cd at 400 eV": 17.32, "Ru_sv_GW and Cd_sv_GW at 900 eV": 16.91}, "error_in_%": {"Ru and Cd at 400 eV": -20.4, "Ru_pv and Cd at 400 eV": 3.4, "Ru_sv_GW and Cd_sv_GW at 900 eV": 1.0}}, {"distance_Å": 1.8, "all_electrons_eV": 6.271, "VASP_eV": {"Ru and Cd at 400 eV": 5.843, "Ru_pv and Cd at 400 eV": 6.775, "Ru_sv_GW and Cd_sv_GW at 900 eV": 6.295}, "error_in_%": {"Ru and Cd at 400 eV": -6.8, "Ru_pv and Cd at 400 eV": 8.0, "Ru_sv_GW and Cd_sv_GW at 900 eV": 0.4}}, {"distance_Å": 2.0, "all_electrons_eV": 1.532, "VASP_eV": {"Ru and Cd at 400 eV": 1.62, "Ru_pv and Cd at 400 eV": 1.773, "Ru_sv_GW and Cd_sv_GW at 900 eV": 1.537}}, {"distance_Å": 2.2, "all_electrons_eV": -0.432, "VASP_eV": {"Ru and Cd at 400 eV": -0.348, "Ru_pv and Cd at 400 eV": -0.33, "Ru_sv_GW and Cd_sv_GW at 900 eV": -0.427}}, {"distance_Å": 2.4, "all_electrons_eV": -1.103, "VASP_eV": {"Ru and Cd at 400 eV": -1.057, "Ru_pv and Cd at 400 eV": -1.055, "Ru_sv_GW and Cd_sv_GW at 900 eV": -1.095}}]}, "run_times": ["a free atom's levels in PySCF, in r²SCAN and then Hartree–Fock, to choose its frozen core, 2 runs (1 atoms): 3 to 31 s each on 16 vCPUs (AMD EPYC).", "all-electron runs of a free atom in PySCF: a search of its configurations in r²SCAN, and then LDA, PBE0, ωB97M-V, Hartree–Fock, MP2 and CCSD(T), 2 runs (1 atoms): 22 to 129 s each on 16 vCPUs (AMD EPYC).", "all-electron runs of the pair at each distance in PySCF: a search of its configurations in r²SCAN, and then LDA, PBE0, ωB97M-V, Hartree–Fock, MP2 and CCSD(T) (2 atoms): 13,698 s on 32 vCPUs (Intel Xeon).", "a search of the pair's configurations, in all-electron Hartree–Fock in PySCF (2 atoms): 6,249 s on 16 vCPUs (Intel Xeon).", "all-electron runs of a free atom in PySCF, from each high-spin filling of its s and d orbitals: r²SCAN, LDA, PBE0, ωB97M-V, Hartree–Fock, MP2 and CCSD(T) (1 atoms): 512 s on 16 vCPUs (AMD EPYC).", "all-electron r²SCAN single points without spin in PySCF, of the pair and its atoms (2 atoms): 257 s on 16 vCPUs (Intel Xeon)."]}